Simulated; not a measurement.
{"formula": "Li3NbO4", "space_group": "I-43m", "property": "orbital make-up of the electronic states", "method": {"name": "r²SCAN, with Löwdin's projections of the states", "program": "our DFT code", "known_error": "In our tests on 61 crystals, our DFT code and VASP agreed within 0.05 eV on a centre and 1 point on a share nine times in ten, but another choice of orbitals often changes a share by 10 to 60% of itself, and typically moves a centre by 0.1 eV, or by 0.3 for an early metal's d and 0.7 for a metal's p."}, "notes": ["Our DFT code projects the states on free atoms' orbitals, made orthogonal by Löwdin's method, and our own script averages over energy, so counts and shares are approximate.", "A shell's centre is the mean energy of the middle 80% of its filled states, over all its element's atoms, and its marks are the means around their 10% and 90% points. Its count includes its share of the bonds, so a formally empty shell has one too.", "What a shell has below the lowest energy that is counted, as in the 2s bands of N, O and F, is left out, so its count can be short.", "Energies are from the valence-band top, and states are counted down to −12 eV. A shell may have gaps between its marks, so its centre is a mean and needn't be a level. Weight in a distant band can pull a mark far out, and the centre too.", "The shares of the highest filled and the lowest empty state are means over any states that are degenerate with them. Those within 0.3 eV can differ, since a flatter band nearby can outweigh that state.", "The rest of the states lies in shells that aren't named, such as most elements' outer s, or in no orbital, as between the atoms. Most metals' empty p shells aren't projected on, so their neighbours' counts and shares take in part of that weight.", "The remaining notes are on the crystal's structure and ground state.", "In a wide-gap oxide of Ti, V, Nb, Ta, Mo or W, the gap in r²SCAN is typically 0 to 15% below the measured edge of absorption, by our tests."], "values": {"filled_shells": {"Nb 4d": {"electrons_per_atom": 2.6, "centre_eV": -3.16, "lower_mark_eV": -4.2, "upper_mark_eV": -1.7}, "O 2p": {"electrons_per_atom": 5.1, "centre_eV": -1.7, "lower_mark_eV": -3.7, "upper_mark_eV": -0.2}}, "shares_within_0.3_eV_of_the_valence_band_top_percent": {"O 2p": 97, "Nb 4d": 1, "the rest": 2}, "shares_within_0.3_eV_of_the_conduction_band_bottom_percent": {"Nb 4d": 65, "O 2p": 28, "the rest": 7}, "shares_of_the_highest_filled_state_percent": {"O 2p": 99, "the rest": 1}, "shares_of_the_lowest_empty_state_percent": {"Nb 4d": 65, "O 2p": 27, "the rest": 8}}, "structure": {"cell": {"a": 8.397}, "sites": [["Li", "24g", 0.121, 0.121, 0.3938], ["Nb", "8c", 0.3594, 0.3594, 0.3594], ["O", "8c", 0.1134, 0.1134, 0.1134], ["O", "24g", 0.1229, 0.1229, 0.6373]], "relaxed_in": "r²SCAN", "starting_structure": "a measured one from the Crystallography Open Database"}, "ground_state": {"method": "r²SCAN", "program": "our DFT code", "energy_above_hull_meV_per_atom": 0, "magnetic_order": "none"}, "run_times": {"this_property": ["Our DFT code, r²SCAN single point with density of states (32 atoms, 5×5×5 k-mesh, 10×10×10 k-mesh for the density of states): 31 s on 16 vCPUs (AMD EPYC)."]}}